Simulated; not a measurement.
{"formula": "Ti2FeAl3", "space_group": "P6_3/mmc", "property": "magnetic moments under pressure", "method": {"name": "r²SCAN, from cells of slightly less and more volume with the shape and atoms relaxed, at 0 K", "program": "dft", "known_error": "In our tests of r²SCAN on three strongly magnetic metals, the net moment's fall with pressure was within 12% of the measured one in two of them, but three times too small in YFe₂, and in 29 crystals whose d ln m/d ln V was 1 or more, another meta-GGA found no magnetic order in half, and typically differed by a factor of two in the rest."}, "notes": ["The remaining notes are on the crystal's structure and ground state.", "r²SCAN puts the magnetic metals Cr, Fe and Co too low in energy beside many of their compounds, so one that has been made can seem unstable, most of all where that element is among its competing phases.", "A non-collinear magnetic order, of which none was calculated, may be lower.", "r²SCAN can give a metal moments that are too large, or that the real one lacks, and can choose the wrong order."], "caution": "The crystal's structure or ground state is in some doubt; see the notes after the results.", "values": {"log_moment_slope_with_log_volume": 1.95, "hydrostatic_bulk_modulus_GPa": 125}, "structure": {"cell": {"a": 5.073, "c": 8.097}, "sites": [["Ti", "4f", "1/3", "2/3", 0.0587], ["Fe", "2a", 0, 0, 0], ["Al", "6h", 0.8324, 0.6648, 0.25]], "relaxed_in": "r²SCAN", "starting_structure": "a calculated one from the Alexandria database"}, "ground_state": {"method": "r²SCAN", "program": "dft", "energy_above_hull_meV_per_atom": 45, "magnetic_order": "antiferromagnetic"}, "notes_on_the_results": {"notes": ["With 2% less and more volume (steps of 0.02 in ln V), and the shape and atoms relaxed, in the same magnetic order, the pressure changes by +2.61 and −2.41 GPa, which is a bulk modulus of 125 GPa. Each 1% of volume changes a by 0.34% and c by 0.33%.", "The integral of the spin density's size, which is 0.59 μB per atom, changes by −3.89% when squeezed and by +3.89% when stretched, so d ln m/d ln V is 1.95.", "The remaining notes are on the crystal's structure and ground state.", "In its magnetic order, a distortion strains the crystal by up to 0.3% and shifts atoms by up to 0.02 Å, which is averaged out in the structure that is given."]}, "run_times": {"this_property": ["r²SCAN relaxation in a fixed cell, 6 runs (24 atoms, 240 k-points, spin-polarised): from 32 s (1 step) to 87 s (4 steps) on 16 vCPUs (Intel Xeon), summing to 5.7 min."]}}